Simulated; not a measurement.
{"formula": "MnTi4(PO4)6", "space_group": "R-3", "property": "relaxed structure and formation energy", "method": {"name": "r²SCAN+U (U = 1.7 eV on Mn and 1.4 eV on Ti)", "program": "dft", "known_error": "On oxides and halides with a U in our tests, it missed measured formation enthalpies by 0.03 eV per atom and volumes by 1% on average. Its competing phases and elements may have used any of our builds. Put on one zero, their energies agreed within 0.13 meV per atom in nine of ten, but about one magnetic run in fifty ended in another state."}, "notes": ["A learned potential took the relaxation's first steps, and DFT finished it. No distortion of lower symmetry was looked for, except any that an order of spins or orbitals brings, so the crystal may be unstable against one.", "The hull is built from a list of measured and predicted phases of these elements, in the same method. Most of those were relaxed by a learned potential and then loosely by DFT, which in a few left the potential's cell as it was.", "The energies of the metals with a U, and of O₂, F₂ and Cl₂, each have a shift that is fitted to measured formation enthalpies.", "A label such as Ti1 counts that element's sites, in the structure's order.", "The formation energy is relative to Mn's fitted energy, Ti's fitted energy, black P (measured enthalpies usually start from red P or else from white P, which lies higher) and O₂'s fitted energy.", "Our list of phases has no other structure of this formula, so none was compared.", "In our tests on oxides of divalent Mn or Ni, the gap in r²SCAN with a U was mostly too narrow, by up to 1.8 eV.", "r²SCAN+U can choose the wrong magnetic order, or give one to a crystal that really has none."], "caution": "Some of these results are doubtful; see the notes after them.", "structure": {"cell": {"a": 8.574, "c": 21.021}, "sites": [["Mn", "3a", 0, 0, 0], ["Ti", "6c", 0, 0, 0.1468], ["Ti", "6c", 0, 0, 0.3658], ["P", "18f", 0.0063, 0.2906, 0.7469], ["O", "18f", 0.0078, 0.1905, 0.8077], ["O", "18f", 0.0217, 0.1963, 0.6884], ["O", "18f", 0.0202, 0.8373, 0.9202], ["O", "18f", 0.0322, 0.2, 0.4158]], "relaxed_in": "r²SCAN+U (U = 1.7 eV on Mn and 1.4 eV on Ti)", "before_relaxation": {"source": "a calculated one from the Materials Project", "space_group": "R-3", "cell": {"a": 8.566, "c": 20.925}, "sites": [["Mn", "3a", 0, 0, 0], ["Ti", "6c", 0, 0, 0.1463], ["Ti", "6c", 0, 0, 0.3664], ["P", "18f", 0.0066, 0.2906, 0.7468], ["O", "18f", 0.009, 0.1909, 0.8077], ["O", "18f", 0.0201, 0.1955, 0.6882], ["O", "18f", 0.0209, 0.8377, 0.9206], ["O", "18f", 0.0315, 0.2002, 0.4163]]}}, "values": {"formation_energy_eV_per_atom": -2.8, "energy_above_hull_meV_per_atom": 0, "band_gap_eV": 3.02, "gap_is_direct": false, "least_direct_gap_eV": 3.05, "density_g_per_cm3": 3.04, "volume_Å3_per_atom": 12.75, "magnetic_order": "ferromagnetic", "kind_of_order_is_decided_in_this_method": false, "net_moment_μB_per_formula_unit": 5.0, "dimensions_of_bonding": 3, "is_polar": false, "nearest_neighbours_Å": {"P–O": 1.51, "Ti–O": 1.87, "Mn–O": 2.24}, "neighbours": {"Mn": "6 O at 2.24 Å", "Ti1 and Ti2": "6 O at 1.87 to 2.05 Å [TiO₆ octahedron, angles 78 to 97°]", "P": "4 O at 1.51 to 1.55 Å", "O1, O2 and O4": "1 P at 1.51 to 1.54 Å and 1 Ti at 1.87 to 1.96 Å (P–O–Ti 144 to 159°)", "O3": "1 P at 1.55 Å, 1 Ti at 2.05 Å and 1 Mn at 2.24 Å"}, "shortest_distances_of_other_pairs_Å": {"Mn–Ti": 3.09}, "lowest_mixture_of_other_formulas": [{"formula": "Ti2O(PO4)2", "space_group": "C2/m", "share_of_atoms": 0.557, "formation_energy_eV_per_atom": -2.893, "structure_is_by_analogy": true}, {"formula": "TiP2O7", "space_group": "P2_1/c", "share_of_atoms": 0.286, "formation_energy_eV_per_atom": -2.761, "structure_is_by_analogy": true}, {"formula": "Mn2P2O7", "space_group": "C2/m", "share_of_atoms": 0.157, "formation_energy_eV_per_atom": -2.459}], "energy_above_that_mixture_meV_per_atom": -13}, "measured": ["Measured: density 3.083 g/cm³ (single crystal, calculated from X-ray cell, X-ray diffraction)."], "notes_on_the_results": {"notes": ["Another state ties with parallel spins, which are shown by convention.", "Through its 6 O, Mn shares faces with 2 Ti, and corners with 6 P. Through its 6 O, Ti1 shares a face with 1 Mn, and corners with 6 P. Through its 6 O, Ti2 shares corners with 6 P. Through its 4 O, P shares corners with 1 Mn and 4 Ti.", "The relaxed crystal is itself among the listed phases, one from the Materials Project, and the Materials Project or the COD lists a sample in its space group.", "The magnetic order is undecided, since the lowest states are too close to rank with confidence. The spins lie 8.6 Å or more apart and hardly couple, so they would be paramagnetic at all but the lowest temperatures.", "The gap depends on the order: in r²SCAN+U and on the same k-points, another state, with opposed spins and no net moment, has a gap that is 0.08 eV wider.", "Occupations of the d shells' natural orbitals, out of 1 for each spin, with U = 1.7 eV on Mn and 1.4 eV on Ti: Mn, majority 1.00 × 2, 0.99 × 3 and minority 0.07 × 2, 0.02 × 3; Ti1, 0.27 × 2, 0.18 × 2, 0.14 in both spins; Ti2, 0.27 × 2, 0.17 × 2, 0.16 in both spins.", "The band gap runs from the top of the valence bands at the zone-boundary point k = (0.5, 0, 0.5) in the majority spin to the bottom of the conduction bands at a point near k = (0, 0, 0.9) in the other. The least direct gap within one spin lies at a point near k = (0.27, −0.07, 0.13). Here k is in the reciprocal axes of the conventional cell."]}, "run_times": {"relaxation_and_ground_state": ["The learned potential PET-OMat, first guess at the structure, which DFT may not use (35 atoms): 14 s on 4 vCPUs (AMD EPYC).", "r²SCAN+U single point, 8 runs (spin-polarised): from 7 s (35 atoms, 32 k-points, light settings) to 36 s (70 atoms, 16 k-points, light settings) on 16 vCPUs (AMD EPYC), summing to 2.3 min.", "r²SCAN+U relaxation (35 atoms, 3×3×3 k-mesh, spin-polarised, 6 steps): 16 s on 16 vCPUs (AMD EPYC).", "r²SCAN+U single point with band energies, 2 runs (35 atoms, 98 k-points, spin-polarised): 36 s (bands at 46 k-points) and 61 s (bands at 53 k-points) on 16 vCPUs.", "Together these used 68 vCPU-minutes."]}}